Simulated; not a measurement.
{"formula": "Cs2PuI6", "space_group": "Fm-3m", "property": "orbital make-up of the electronic states", "method": {"name": "r²SCAN+U (U = 1 eV on Pu), with Löwdin's projections of the states", "program": "dft", "known_error": "We haven't tested it with a U on an f shell, and without a U another choice of orbitals often changes a share by 10 to 60% of itself, and typically moves a centre by 0.1 eV, or by 0.3 for an early metal's d and 0.7 for a metal's p."}, "notes": ["The DFT code projects the states on free atoms' orbitals, made orthogonal by Löwdin's method, and our own script averages over energy, so counts and shares are approximate.", "A shell's centre is the mean energy of the middle 80% of its filled states, over all its element's atoms, and its marks are the means around their 10% and 90% points. Its count includes its share of the bonds, so a formally empty shell has one too.", "Energies are from the valence-band top, and states are counted down to −12 eV, or −17 for Cs 5p, Pu 6d and I 5p. A shell may have gaps between its marks, so its centre is a mean and needn't be a level. Weight in a distant band can pull a mark far out, and the centre too.", "The U lowers the filled states of the shell that it acts on and raises the empty ones, so these figures depend on its size.", "In reality the 5f states of Pu are much changed by spin–orbit coupling and by correlation, which are left out, so their figures are only a rough guide.", "The shares of the highest filled and the lowest empty state are means over any states that are degenerate with them. Those within 0.3 eV can differ, since a flatter band nearby can outweigh that state.", "The rest of the states lies in shells that aren't named, such as most elements' outer s, or in no orbital, as between the atoms. Most metals' empty p shells aren't projected on, so their neighbours' counts and shares take in part of that weight.", "The empty d shell of Cs isn't projected on, so the other atoms' shares take in part of that weight.", "The d shell of Pu is wide enough to take in part of the neighbours' states, so its weight in the filled states can be too high.", "These states are calculated without spin–orbit coupling, which would split Cs 5p and I 5p.", "The remaining notes are on the crystal's structure and ground state.", "r²SCAN+U can choose the wrong magnetic order, or give one to a crystal that really has none."], "caution": "The crystal's structure or ground state is in some doubt; see the notes after the results.", "values": {"filled_shells": {"Cs 5p": {"electrons_per_atom": 6.0, "centre_eV": -7.53, "lower_mark_eV": -7.6, "upper_mark_eV": -7.5}, "Pu 6d": {"electrons_per_atom": 2.5, "centre_eV": null, "lower_mark_eV": null, "upper_mark_eV": -1.3}, "Pu 5f": {"electrons_per_atom": 5.0, "centre_eV": -1.91, "lower_mark_eV": -2.5, "upper_mark_eV": -0.5}, "I 5p": {"electrons_per_atom": 5.3, "centre_eV": -1.2, "lower_mark_eV": -2.2, "upper_mark_eV": -0.3}}, "shares_within_0.3_eV_of_the_valence_band_top_percent": {"I 5p": 93, "Pu 5f": 6, "the rest": 1}, "shares_within_0.3_eV_of_the_conduction_band_bottom_percent": {"Pu 5f": 75, "I 5p": 23, "the rest": 1}, "shares_of_the_highest_filled_state_percent": {"I 5p": 100}, "shares_of_the_lowest_empty_state_percent": {"Pu 5f": 92, "I 5p": 7, "the rest": 1}}, "structure": {"cell": {"a": 12.019}, "sites": [["Cs", "8c", 0.25, 0.25, 0.25], ["Pu", "4a", 0, 0, 0], ["I", "24e", 0.2496, 0, 0]], "relaxed_in": "r²SCAN+U (U = 1 eV on Pu)", "starting_structure": "a calculated one from the Alexandria database"}, "ground_state": {"method": "r²SCAN+U", "program": "dft", "energy_above_hull_meV_per_atom": 11, "magnetic_order": "antiferromagnetic"}, "notes_on_the_results": {"notes": ["Part of Pu 6d lies far down, among the s bands, which pull its lower mark down to −11.4 eV, and can pull its centre too, which comes out at −3.35 eV, so neither is given as a value.", "The highest energy at which Cs 5p holds most of the states is −7.45 eV, and the next band begins 4.30 eV above that.", "The remaining notes are on the crystal's structure and ground state.", "The ground state's moments on plutonium are the spins alone, without the orbital moments that spin–orbit coupling brings. The real moments on plutonium, and their order, may be quite different, or they may vanish.", "An order of the f orbitals strains the crystal by up to 1.5% and shifts atoms by up to 0.02 Å, which is averaged out in the structure that is given.", "The electrons with a U may settle in several states, and this is the lowest that a search found in this cell. An order of f orbitals can distort a crystal far more here than it really does.", "The ground state's band edges weren't searched for again with spin–orbit coupling, so its gap with that may be too wide."]}, "run_times": {"this_property": ["r²SCAN+U single point with density of states (18 atoms, 48 k-points, 256-point k-mesh for the density of states, spin-polarised): 5.3 min on 16 vCPUs (Intel Xeon)."]}}